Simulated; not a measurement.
{"formula": "SrIn2S4", "space_group": "Cmcm", "property": "electric field gradients and quadrupole couplings", "method": {"name": "r²SCAN", "program": "dft", "known_error": "In our tests on 74 crystals, 83 quadrupole couplings of various elements lay typically 10% from the measured ones, and within 25% four times in five, though small ones can be far off."}, "notes": ["The gradients are for atoms at rest. Vzz is the tensor's principal value of largest size. A coupling is the size of eQVzz/h, for the isotope's tabulated quadrupole moment Q (Stone, IAEA, INDC(NDS)-0833, 2021). A site's number counts its element's sites in the structure's order.", "Spin–orbit coupling is left out, which can move the gradients at and beside In. In our tests it moved some heavy elements' by next to nothing, and Bi's in Bi₂Se₃ by over half.", "The remaining notes are on the crystal's structure and ground state.", "The gap in r²SCAN is typically 20 to 30% too narrow, by our tests."], "values": {"sites": {"Sr": {"Vzz_1e21_V_per_m2": 4.33, "asymmetry": 0.41, "isotope": "87Sr", "quadrupole_coupling_size_MHz": 31.9, "highest_NQR_line_MHz": 5.25}, "In": {"Vzz_1e21_V_per_m2": -13.4, "asymmetry": 0.13, "Vzz_axis": "towards a neighbouring S", "isotope": "115In", "quadrupole_coupling_size_MHz": 250, "highest_NQR_line_MHz": 41.6}, "S1": {"Vzz_1e21_V_per_m2": -10.2, "asymmetry": 0.23, "isotope": "33S", "quadrupole_coupling_size_MHz": 17.1, "highest_NQR_line_MHz": 8.61}, "S2": {"Vzz_1e21_V_per_m2": 12.9, "asymmetry": 0.71, "isotope": "33S", "quadrupole_coupling_size_MHz": 21.6, "highest_NQR_line_MHz": 11.7}, "S3": {"Vzz_1e21_V_per_m2": 4.8, "asymmetry": 0.76, "isotope": "33S", "quadrupole_coupling_size_MHz": 8.06, "highest_NQR_line_MHz": 4.4}}}, "structure": {"cell": {"a": 3.945, "b": 12.85, "c": 12.597}, "sites": [["Sr", "4c", 0, 0.1058, 0.25], ["In", "8f", 0, 0.3612, 0.0674], ["S", "4a", 0, 0, 0], ["S", "4c", 0, 0.4405, 0.25], ["S", "8f", 0, 0.2743, 0.6126]], "relaxed_in": "r²SCAN", "starting_structure": "a calculated one from the Alexandria database"}, "ground_state": {"method": "r²SCAN", "program": "dft", "energy_above_hull_meV_per_atom": 50, "magnetic_order": "none"}, "notes_on_the_results": {"notes": ["Among the atoms of In, Vzz lies along 2 different directions.", "By Löwdin's projections, In's p orbital along the axis of Vzz holds 0.54 electrons, and the two across it 0.48 each on average. These counts move charge from anions to cations, so they compare only between sites with like neighbours, and to about 0.03 electron. In our tests an imbalance of under 0.2 electron followed the gradient poorly.", "The remaining notes are on the crystal's structure and ground state.", "The crystal lies 50 meV per atom above another structure of this formula, a measured one (COD 8104369) in space group Fddd."]}, "run_times": {"this_property": ["r²SCAN single point with electric field gradients (14 atoms, 180 k-points): 18 s on 4 vCPUs (AMD EPYC).", "r²SCAN single point (14 atoms, 180 k-points): 25 s on 4 vCPUs (AMD EPYC).", "Together these used 2.9 vCPU-minutes."]}}